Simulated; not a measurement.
{"formula": "HfNbRu2", "space_group": "P4/mmm", "property": "Mössbauer parameters", "of": {"nucleus": "99Ru"}, "method": {"name": "r²SCAN", "program": "dft", "known_error": "In our tests its isomer shifts missed 11 measured ones by 0.06 mm/s on average, of a range of 1.9."}, "notes": ["The parameters are for atoms at rest. Velocities are for the γ ray of 89.4 keV. The coupling is eQVzz, for the excited level's tabulated quadrupole moment Q of +231 mb (Stone, IAEA, INDC(NDS)-0833, 2021).", "The hyperfine field rests on the calculated magnetic order, leaves out its orbital and dipolar parts, which can be as large, and isn't given as a value. In our tests on two oxides, with parallel spins, it was 0.9 and 2.9 times the measured one.", "The isomer shift is against Ru metal, from the density at the nucleus by a straight line that is fitted to the measured shifts of 11 sites. Four of those are complex ions, which we calculated in salts of our own choice. We haven't compared this nucleus's calculated couplings with measured ones.", "Spin–orbit coupling is left out, which can move the gradients at and beside Hf. In our tests it moved some heavy elements' by next to nothing, and Bi's in Bi₂Se₃ by over half.", "The gradients are those of the magnetic state, whose order, uneven filling of the orbitals or slight distortion can give a site a gradient or an asymmetry that the structure's symmetry forbids."], "caution": "The crystal's structure or ground state is in some doubt; see the notes after the results.", "structure": {"cell": {"a": 3.177, "c": 6.448}, "sites": [["Hf", "1a", 0, 0, 0], ["Nb", "1b", 0, 0, 0.5], ["Ru", "2h", 0.5, 0.5, 0.2525]], "relaxed_in": "r²SCAN", "starting_structure": "a calculated one from the Alexandria database"}, "values": {"sites": {"Ru": {"isomer_shift_mm_per_s": -0.04, "quadrupole_coupling_mm_per_s": 0.1, "Vzz_1e21_V_per_m2": 1.24, "asymmetry": 0, "Vzz_axis": "along c", "contact_hyperfine_field_T": null}}}, "ground_state": {"method": "r²SCAN", "program": "dft", "energy_above_hull_meV_per_atom": 54, "magnetic_order": "ferromagnetic", "kind_of_order_is_decided_in_this_method": false}, "notes_on_the_results": {"notes": ["At Ru the calculation gives a contact hyperfine field of −1.5 T, counted as positive along the crystal's net spin moment.", "By Löwdin's projections, Ru's d orbitals hold 7.36 electrons, and dxy + dx²−y² − (dxz + dyz)/2 − dz² is −0.01, with z along the axis of Vzz. These counts move charge from anions to cations, so they compare only between sites with like neighbours, and to about 0.03 electron. A positive imbalance makes Vzz more positive, but uneven p orbitals, which aren't counted, often outweigh it.", "The remaining notes are on the crystal's structure and ground state.", "The magnetic order is undecided, since the lowest states are too close to rank with confidence. DFT often gives a metal weak moments that the real one lacks, so this one's may not be real."]}, "run_times": {"this_property": ["r²SCAN single point with electric field gradients, 2 runs (4 atoms, spin-polarised): 45 s (5,832 k-points) and 1.8 min (15,000 k-points) on 16 vCPUs (AMD EPYC).", "r²SCAN single point (4 atoms, 3,150 k-points, spin-polarised): 3.1 min on 4 vCPUs (Intel Xeon).", "Together these used 53 vCPU-minutes."]}}